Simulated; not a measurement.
{"formula": "PdRuBr6", "space_group": "C2/m", "property": "effective masses", "method": {"name": "r²SCAN+rVV10 without spin–orbit coupling or phonons, as the bare bands' conductivity masses, averaged over each edge's carriers at 300 K", "program": "The DFT code and BoltzTraP2 26.3.1", "known_error": "We have no test on magnets, whose masses depend strongly on the functional."}, "notes": ["A carrier's mass is the harmonic mean over directions.", "The distance to the next band is the least at one k-point, among the states within 0.1 eV of the edge.", "The moments are held in their order, which a real crystal may have lost at 300 K. Another order, even of nearly the same energy, can halve or double a heavy mass.", "The remaining notes are on the crystal's structure and ground state.", "Without a U, the gap in r²SCAN+rVV10 of a compound with moments on an open d shell can be several times too narrow.", "r²SCAN+rVV10 can choose the wrong magnetic order, or give one to a crystal that really has none."], "caution": "Some of these results are doubtful; see the notes after them.", "structure": {"cell": {"a": 6.646, "b": 10.744, "c": 6.682, "beta": 114.15}, "sites": [["Pd", "2a", 0, 0, 0], ["Ru", "2d", 0, 0.5, 0.5], ["Br", "4i", 0.2851, 0, 0.7179], ["Br", "8j", 0.2408, 0.1588, 0.2447]], "relaxed_in": "r²SCAN+rVV10", "starting_structure": "a calculated one from the Alexandria database"}, "values": {"electron_mass_mₑ": 2.7, "electron_masses_by_direction_mₑ": {"along [101]": 1.3, "along [10−1]": 3.2, "along b": 24}, "electron_density_of_states_mass_mₑ": 4.5, "effective_density_of_conduction_states_at_300_K_per_cm3": 2.4e+20, "distance_to_the_next_conduction_band_of_its_spin_eV": 0.02, "hole_mass_mₑ": 1.0, "hole_masses_by_direction_mₑ": {"along [10−1]": 0.37, "along [101]": 5.2, "along b": 18}, "hole_density_of_states_mass_mₑ": 4.5, "effective_density_of_valence_states_at_300_K_per_cm3": 2.4e+20, "distance_to_the_next_valence_band_of_its_spin_eV": 0.04}, "ground_state": {"method": "r²SCAN+rVV10", "program": "dft", "energy_above_hull_meV_per_atom": 16, "magnetic_order": "antiferromagnetic"}, "notes_on_the_results": {"notes": ["The gap of these bands, 0.52 eV, is well under HSE06's, 1.46, so their edges may be other states than the real ones, or have other shapes.", "The magnetic cell is twice as large as the crystal's primitive cell. That folds the bands, so the next band can be the same one, brought from another wavevector.", "The remaining notes are on the crystal's structure and ground state.", "The ground state leaves out spin–orbit coupling, which is strong on Ru, and can change or remove the moments, and with them the order and any gap."]}, "run_times": {"this_property": ["r²SCAN+rVV10 single point with band energies, 6 runs (16 atoms, 90 k-points, spin-polarised): from 19 s (bands at 2 k-points) to 75 s (bands at 320 k-points) on 16 vCPUs (Intel Xeon), summing to 5.4 min.", "BoltzTraP2, band interpolation and Boltzmann transport (16 atoms, 18 bands, 604 irreducible k-points): 8 s on 4 vCPUs (AMD EPYC).", "Together these used 87 vCPU-minutes."]}}